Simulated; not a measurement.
{"subject": "A step of wet etching: the Zn–S bond of Zn(OH)(H₂O)₂–SH, attacked in water by HCl, with 3 further water molecules", "context": "The cluster is a free molecule that stands for one site of ZnS, with no lattice to hold it. A metal starts with at most four neighbours here, fewer than it has in many solids, and so may react far more easily than its film. Its levels include its uptake of water, which is taken to be fast, so they aren't like for like with a nonmetal's. It can take up only the case's own few waters, which it shares with any second metal, so it may still have too few. The etchant is met in hydrochloric acid and the SC-2 clean. Clusters and etchants are crossed systematically, so this needn't be a workable etch, and one step's rate isn't a film's etch rate.", "cluster_smiles": "[OH][Zn:1](<-[OH2])(<-[OH2])[SH:2]", "etchant_smiles": "[ClH:3]", "numbered_atoms": "1 is the centre, 2 leaves it, and 3 or an atom like it attacks. Protons on N, O, S and halogens are free to move, so the names are of the starting forms.", "total_charge": 0, "method": {"search": "A learned potential (OrbMol-v2), with a correction for the solvent that we fitted to DFT, searched at random for the complexes, intermediates and saddles, with protons passing directly or by way of the other molecules. It kept only paths on which the named etchant breaks the named bond, though a water may bind the centre too, and which leave the cluster's other bonds whole. So an attack by another of the molecules, on another bond or on a capping group may be faster. Most of that search ran on a quicker network that we taught to copy the potential, which then refined the lowest. A second search tried more of the waters on each metal, and other ways of sharing them and their protons, at the minima and saddles of the likelier paths, and a third did so again at those that then seemed to decide the barrier. DFT converged those that seemed clearly lower, and ωB97M-V chose among them. B3LYP-D4 binds each of a metal's ligands about 10 kJ/mol more weakly than ωB97M-V. That, and its liking for H₃O⁺, were then allowed for in choosing those forms, the paths and the side wells. All structures are closed shells, so no path by way of radicals, or of the solid's own electrons and holes, was searched.", "structures_and_vibrations": "B3LYP-D4 in PySCF, in a C-PCM continuum of water with SMD's radii (but at least 2 Å for metals), then converged the lowest candidates, followed each saddle downhill to both its ends by relaxations in short steps, and gave the vibrations, by differences of its forces. Its basis is def2-SVP on H to F, and def2-TZVP on heavier atoms without the main groups' f functions, with diffuse functions on N, chalcogens and halogens. Every structure, vibration and energy here is from DFT or beyond. ", "energies": "Final energies are single points by PySCF, in the def2-TZVPD basis with density fitting, in SMD's continuum of water at 25 °C, with SMD18's radii for Br and I and at least 2 Å for each metal. Elements past Kr have def2's scalar-relativistic core potentials, and there is no other relativity, no spin–orbit coupling and no counterpoise correction. The second continuum is C-PCM, with 1.2 times the van der Waals radii (1.32 Å for H, and at least 2.4 Å for metals) and no surface tensions. The values in a vacuum are on the same structures. There most ions with two or more negative charges don't bind their last electrons, which only the basis holds in. CCSD(T) is a composite estimate of its basis limit in a vacuum, with ωB97M-V's solvation energy added: Hartree–Fock in quadruple zeta, MP2's correlation extrapolated from triple and quadruple zeta (both by PySCF), and Psi4's DLPNO-CCSD(T) less its local MP2 in triple zeta, with its normal cut-offs, but for a tight one on pairs and looser ones on triples. The bases are jun-cc-pV(n+d)Z for H, B to F and Al to Cl, cc-pwCVnZ for the d block, and aug-cc-pwCVnZ less its highest diffuse shell for the heavier p block, with core potentials from Cu on. The d block's outer cores and the heavier p block's d shells are correlated, and other cores are frozen. On 14 small reactions of ours, the local approximation was 0.014 eV (0.6% of their mean size) from canonical CCSD(T) on average, and at most 0.04 eV (3%), and bound every complex a little too weakly.", "charges_and_bond_orders": "Charges, Wiberg's bond orders (both in intrinsic atomic orbitals) and frontier levels are ωB97M-V's in SMD. Atoms are numbered by their lines in that point's own structure, and angles are in degrees.", "free_energies": "A free energy adds to each method's energy the zero-point and thermal terms of a rigid rotor and harmonic oscillator, with Grimme's free-rotor entropy for soft modes, at 1 mol/L. Each state is the lowest arrangement that was found for it, with no symmetry number or entropy of conformers, so values are for one bond. Changes of conformer and of hydrogen bonds, the moves of protons away from an intermediate's centre or within the reactants' and products' complexes, and a metal's uptake of water are all taken to be fast.", "barriers_and_rates": "The barrier is the largest rise in free energy along the path, from the separate reactants, their complex, or any intermediate that is reached before that rise's top. B3LYP-D4, with estimated thermal terms, judges which minima off the path are so reached. But where such a minimum seemed deep enough to raise the barrier, and its way in lay within about 30 kJ/mol of that top, ωB97M-V at 25 °C settles it for all methods. Every method's barrier is along the path that is lowest by ωB97M-V, which needn't be its own lowest. Rates are Eyring's, with no tunnelling or recrossing. The continuum is that of pure water at 25 °C at every temperature, which is a rough stand-in for a hot or concentrated bath, and its own entropy is counted in the energy. Bringing molecules together costs a gas's entropy here, so a barrier from the separate reactants probably grows too fast with temperature, by roughly 15 kJ/mol in 100 K, and these rates give no reliable activation energy."}, "known_errors": "These calculations missed their check against measurements, in every method. On 31 measured rates of molecules in water, ωB97M-V's barriers are 13 kJ/mol (17%) off on average, which is over a hundredfold in rate. It orders 49 of 53 clearly different pairs of molecules' rates rightly, but its differences are about as far off as the measured ones are large. Against 19 etch rates of Si, Ge and their compounds, each taken as one site's barrier, it's 27 kJ/mol (30%) off, and orders only 16 of 21 clear pairs rightly, so it doesn't predict selectivities. Its 22 activation energies are 30 kJ/mol (51%) too low on average. No molecule tested an oxidation, fluoride's attack on Si, or any bond of Si or Ge but Si–O, and nothing tested HfO₂, ZrO₂, a low-k film or any III–V compound but AlN. For metals, ωB97M-V's barriers are 15 kJ/mol (29%) too low on average for eight exchanges on dissolved Al and Ga. Against nine etch rates of metals' oxides they are 44 (54%) too low, and order only 8 of 14 clear pairs rightly. In our own tests, three new searches in place of the one, with an earlier and less thorough way of following them up, moved 102 barriers by 4 kJ/mol (6%) on average, 13 of them by over 10, and by at most 26. Converging and vibrating the structures again in a triple-zeta basis on every atom moved 21 smaller cases' barriers by 1.2 kJ/mol (1.4%) on average, and by at most 4. The forces leave out the grid's response. Adding it, on a finer grid, moved 34 structures' free energies by 0.3 kJ/mol on average (0.4% of a typical barrier), and by at most 3.", "separate_reactants": {"about": "The zero of every level is the cluster alone at 1 mol/L, and the etchant together with its waters at 1 mol/L, each in the continuum. That leaves out the coming together of Cl⁻ and H₃O⁺ from a dilute bath, whose free energy is +22 kJ/mol by ωB97M-V at 1 mol/L, from three waters round each. Its metal has taken up no more water there, so the other levels include any that it then binds.", "cluster": {"centre": "Zn2", "centre's_charge": 1.46, "centre's_neighbours": [{"atoms": "Zn2–S5", "group": "SH, which leaves", "length_ang": 2.273, "bond_order": 0.38, "charge": -0.83, "hydrogen_bonds_accepted": 0}, {"atoms": "Zn2–O1", "group": "OH", "length_ang": 1.907, "bond_order": 0.23, "charge": -1.22, "hydrogen_bonds_accepted": 0, "angle_from_the_leaving_atom": 132}, {"atoms": "Zn2–O3", "group": "OH₂", "length_ang": 2.135, "bond_order": 0.09, "charge": -0.81, "hydrogen_bonds_accepted": 0, "angle_from_the_leaving_atom": 114}, {"atoms": "Zn2–O4", "group": "OH₂", "length_ang": 2.138, "bond_order": 0.09, "charge": -0.81, "hydrogen_bonds_accepted": 0, "angle_from_the_leaving_atom": 108}], "highest_filled_eV": -8.79, "lowest_empty_eV": 0.65}, "etchant_with_its_waters": {"molecules": "Cl⁻ + H₃O⁺ + 2 H₂O", "highest_filled_eV": -9.665}}, "mechanism": "binding first: the metal takes a new group, beside its waters or in place of one, and the bond breaks afterwards", "lowest_path_found": [{"point": "the reactants' complex", "molecules": "ZnH₇SO₃⁺ + Cl⁻ + 3 H₂O", "free_energy_at_25_C_kJ_per_mol": {"ωB97M-V": -64.1, "PBE0-D3(BJ)": -67.2, "r²SCAN-D4": -61.9, "LC-ωPBE-D3(BJ)": -62.3, "ωB97M-V in C-PCM": -77.3}, "energy_without_thermal_terms_by_ωB97M-V_kJ_per_mol": -131.2, "centre": "Zn2", "centre's_charge": 1.48, "centre's_neighbours": [{"atoms": "Zn2–S5", "group": "SH, which leaves", "length_ang": 2.265, "bond_order": 0.39, "charge": -0.83, "hydrogen_bonds_accepted": 0}, {"atoms": "Zn2–O1", "group": "OH₂", "length_ang": 2.015, "bond_order": 0.14, "charge": -0.87, "hydrogen_bonds_accepted": 0, "angle_from_the_leaving_atom": 120}, {"atoms": "Zn2–O3", "group": "OH₂", "length_ang": 2.062, "bond_order": 0.12, "charge": -0.83, "hydrogen_bonds_accepted": 0, "angle_from_the_leaving_atom": 113}, {"atoms": "Zn2–O4", "group": "OH₂", "length_ang": 2.055, "bond_order": 0.12, "charge": -0.84, "hydrogen_bonds_accepted": 0, "angle_from_the_leaving_atom": 119}]}, {"point": "saddle 1", "what": "Between the two ends of its descents, Zn2–Cl6 forms.", "unstable_mode_per_cm": "76i", "that_mode_mostly_changes": ["Zn2–Cl6"], "free_energy_at_25_C_kJ_per_mol": {"ωB97M-V": -48.1, "PBE0-D3(BJ)": -44.3, "r²SCAN-D4": -42.5, "LC-ωPBE-D3(BJ)": -40.2, "ωB97M-V in C-PCM": -66.0}, "energy_without_thermal_terms_by_ωB97M-V_kJ_per_mol": -122.2, "centre": "Zn2", "centre's_charge": 1.46, "centre's_neighbours": [{"atoms": "Zn2–S5", "group": "SH, which leaves", "length_ang": 2.263, "bond_order": 0.4, "charge": -0.82, "hydrogen_bonds_accepted": 0}, {"atoms": "Zn2–O1", "group": "OH₂", "length_ang": 2.07, "bond_order": 0.12, "charge": -0.84, "hydrogen_bonds_accepted": 0, "angle_from_the_leaving_atom": 122}, {"atoms": "Zn2–O3", "group": "OH₂", "length_ang": 2.071, "bond_order": 0.12, "charge": -0.83, "hydrogen_bonds_accepted": 0, "angle_from_the_leaving_atom": 124}, {"atoms": "Zn2–O4", "group": "OH₂", "length_ang": 2.123, "bond_order": 0.1, "charge": -0.83, "hydrogen_bonds_accepted": 0, "angle_from_the_leaving_atom": 111}, {"atoms": "Zn2–Cl6", "group": "Cl", "length_ang": 2.989, "bond_order": 0.05, "charge": -0.81, "hydrogen_bonds_accepted": 1, "angle_from_the_leaving_atom": 96}]}, {"point": "intermediate 1", "what": "an intermediate with the bond whole, and a new group other than water on the metal", "molecules": "ZnH₅SO₂Cl + 4 H₂O", "free_energy_at_25_C_kJ_per_mol": {"ωB97M-V": -77.7, "PBE0-D3(BJ)": -82.0, "r²SCAN-D4": -75.6, "LC-ωPBE-D3(BJ)": -78.1, "ωB97M-V in C-PCM": -94.2}, "energy_without_thermal_terms_by_ωB97M-V_kJ_per_mol": -147.8, "centre": "Zn2", "centre's_charge": 1.44, "centre's_neighbours": [{"atoms": "Zn2–S5", "group": "SH, which leaves", "length_ang": 2.306, "bond_order": 0.33, "charge": -0.78, "hydrogen_bonds_accepted": 1}, {"atoms": "Zn2–O1", "group": "OH₂", "length_ang": 2.052, "bond_order": 0.13, "charge": -0.87, "hydrogen_bonds_accepted": 0, "angle_from_the_leaving_atom": 114}, {"atoms": "Zn2–O4", "group": "OH₂", "length_ang": 2.085, "bond_order": 0.1, "charge": -0.84, "hydrogen_bonds_accepted": 0, "angle_from_the_leaving_atom": 105}, {"atoms": "Zn2–Cl6", "group": "Cl", "length_ang": 2.278, "bond_order": 0.24, "charge": -0.83, "hydrogen_bonds_accepted": 0, "angle_from_the_leaving_atom": 124}]}, {"point": "saddle 2", "what": "Between the two ends of its descents, Zn2–S5 breaks.", "unstable_mode_per_cm": "105i", "that_mode_mostly_changes": ["Zn2–S5"], "free_energy_at_25_C_kJ_per_mol": {"ωB97M-V": -16.2, "PBE0-D3(BJ)": -17.2, "r²SCAN-D4": -12.2, "LC-ωPBE-D3(BJ)": -9.9, "ωB97M-V in C-PCM": -35.2}, "energy_without_thermal_terms_by_ωB97M-V_kJ_per_mol": -85.9, "centre": "Zn2", "centre's_charge": 1.5, "centre's_neighbours": [{"atoms": "Zn2–S5", "group": "SH, which leaves", "length_ang": 3.051, "bond_order": 0.07, "charge": -0.85, "hydrogen_bonds_accepted": 2}, {"atoms": "Zn2–O1", "group": "OH₂", "length_ang": 2.078, "bond_order": 0.12, "charge": -0.84, "hydrogen_bonds_accepted": 0, "angle_from_the_leaving_atom": 153}, {"atoms": "Zn2–O3", "group": "OH₂", "length_ang": 2.041, "bond_order": 0.14, "charge": -0.85, "hydrogen_bonds_accepted": 0, "angle_from_the_leaving_atom": 72}, {"atoms": "Zn2–O4", "group": "OH₂", "length_ang": 2.055, "bond_order": 0.14, "charge": -0.84, "hydrogen_bonds_accepted": 0, "angle_from_the_leaving_atom": 71}, {"atoms": "Zn2–Cl6", "group": "Cl", "length_ang": 2.253, "bond_order": 0.28, "charge": -0.81, "hydrogen_bonds_accepted": 0, "angle_from_the_leaving_atom": 102}]}, {"point": "the products' complex", "molecules": "ZnH₆O₃Cl⁺ + HS⁻ + 3 H₂O", "free_energy_at_25_C_kJ_per_mol": {"ωB97M-V": -32.1, "PBE0-D3(BJ)": -38.0, "r²SCAN-D4": -32.9, "LC-ωPBE-D3(BJ)": -31.3, "ωB97M-V in C-PCM": -43.4}, "energy_without_thermal_terms_by_ωB97M-V_kJ_per_mol": -99.4, "centre": "Zn2", "centre's_charge": 1.52, "centre's_neighbours": [{"atoms": "Zn2–S5", "group": "SH, which leaves", "length_ang": 4.308, "bond_order": 0, "charge": -0.76, "hydrogen_bonds_accepted": 3}, {"atoms": "Zn2–O1", "group": "OH₂", "length_ang": 2.033, "bond_order": 0.14, "charge": -0.84, "hydrogen_bonds_accepted": 0}, {"atoms": "Zn2–O3", "group": "OH₂", "length_ang": 2.03, "bond_order": 0.13, "charge": -0.84, "hydrogen_bonds_accepted": 0}, {"atoms": "Zn2–O4", "group": "OH₂", "length_ang": 2.005, "bond_order": 0.15, "charge": -0.87, "hydrogen_bonds_accepted": 0}, {"atoms": "Zn2–Cl6", "group": "Cl", "length_ang": 2.228, "bond_order": 0.3, "charge": -0.8, "hydrogen_bonds_accepted": 0}]}], "barrier": {"at_25_C_kJ_per_mol": {"ωB97M-V": 61.5, "PBE0-D3(BJ)": 64.7, "r²SCAN-D4": 63.4, "LC-ωPBE-D3(BJ)": 68.2, "ωB97M-V in C-PCM": 59.0}, "range_over_the_methods_kJ_per_mol": 9.2, "that_range_as_percent_of_ωB97M-V's_barrier": 15, "by_ωB97M-V_it_runs": "from intermediate 1 to saddle 2", "its_parts_by_ωB97M-V_kJ_per_mol": {"energy_in_a_vacuum": 129.6, "the_continuum": -67.7, "zero_point_energy": -1.8, "thermal_enthalpy": -1.7, "minus_T_times_entropy": 3.2}, "the_same_rise_by_the_structures'_B3LYP-D4_kJ_per_mol": 66.3}, "rates": [{"celsius": 25, "barrier_by_ωB97M-V_kJ_per_mol": 61.5, "log10_of_the_rate_per_second_with_1_mol_per_L_of_etchant_with_its_parts_together": {"ωB97M-V": 2.0, "PBE0-D3(BJ)": 1.5, "r²SCAN-D4": 1.7, "LC-ωPBE-D3(BJ)": 0.8, "ωB97M-V in C-PCM": 2.5}}, {"celsius": 80, "barrier_by_ωB97M-V_kJ_per_mol": 62.1, "log10_of_the_rate_per_second_with_1_mol_per_L_of_etchant_with_its_parts_together": {"ωB97M-V": 3.7, "PBE0-D3(BJ)": 3.2, "r²SCAN-D4": 3.4, "LC-ωPBE-D3(BJ)": 2.7, "ωB97M-V in C-PCM": 4.1}}], "another_path": {"mechanism": "binding first: the metal takes a new group, beside its waters or in place of one, and the bond breaks afterwards", "points": ["the reactants' complex", "saddle 1", "intermediate 1", {"point": "saddle 3", "what": "Between the two ends of its descents, H22 moves from O9 to S5.", "unstable_mode_per_cm": "434i", "that_mode_mostly_changes": ["O9–H22", "S5–H22"], "free_energy_at_25_C_kJ_per_mol": {"ωB97M-V": -1.4, "PBE0-D3(BJ)": -16.5, "r²SCAN-D4": -18.1, "LC-ωPBE-D3(BJ)": -9.4, "ωB97M-V in C-PCM": -20.5}, "energy_without_thermal_terms_by_ωB97M-V_kJ_per_mol": -63.9, "centre": "Zn2", "centre's_charge": 1.46, "centre's_neighbours": [{"atoms": "Zn2–S5", "group": "SH₂, which leaves", "length_ang": 2.419, "bond_order": 0.22, "charge": -0.42, "hydrogen_bonds_accepted": 0}, {"atoms": "Zn2–O3", "group": "OH₂", "length_ang": 2.079, "bond_order": 0.11, "charge": -0.84, "hydrogen_bonds_accepted": 0, "angle_from_the_leaving_atom": 99}, {"atoms": "Zn2–O4", "group": "OH", "length_ang": 1.943, "bond_order": 0.2, "charge": -1.04, "hydrogen_bonds_accepted": 2, "angle_from_the_leaving_atom": 109}, {"atoms": "Zn2–Cl6", "group": "Cl", "length_ang": 2.265, "bond_order": 0.26, "charge": -0.82, "hydrogen_bonds_accepted": 0, "angle_from_the_leaving_atom": 115}], "other_changing_bonds": [{"atoms": "S5–H22", "length_ang": 1.507, "bond_order": 0.68}, {"atoms": "O9–H22", "length_ang": 1.42, "bond_order": 0.26}]}, {"point": "intermediate 2", "what": "an intermediate with the bond whole, and a new group other than water on the metal", "molecules": "ZnH₅SO₂Cl + 4 H₂O", "free_energy_at_25_C_kJ_per_mol": {"ωB97M-V": -16.3, "PBE0-D3(BJ)": -21.0, "r²SCAN-D4": -18.6, "LC-ωPBE-D3(BJ)": -22.8, "ωB97M-V in C-PCM": -39.0}, "energy_without_thermal_terms_by_ωB97M-V_kJ_per_mol": -71.6, "centre": "Zn2", "centre's_charge": 1.47, "centre's_neighbours": [{"atoms": "Zn2–S5", "group": "SH₂, which leaves", "length_ang": 2.527, "bond_order": 0.15, "charge": -0.2, "hydrogen_bonds_accepted": 0}, {"atoms": "Zn2–O3", "group": "OH₂", "length_ang": 2.025, "bond_order": 0.14, "charge": -0.88, "hydrogen_bonds_accepted": 0, "angle_from_the_leaving_atom": 101}, {"atoms": "Zn2–O4", "group": "OH", "length_ang": 1.93, "bond_order": 0.21, "charge": -1.03, "hydrogen_bonds_accepted": 2, "angle_from_the_leaving_atom": 104}, {"atoms": "Zn2–Cl6", "group": "Cl", "length_ang": 2.247, "bond_order": 0.28, "charge": -0.81, "hydrogen_bonds_accepted": 0, "angle_from_the_leaving_atom": 106}]}, {"point": "saddle 4", "what": "Between the two ends of its descents, Zn2–O7 forms and Zn2–S5 breaks.", "unstable_mode_per_cm": "105i", "that_mode_mostly_changes": ["Zn2–O7"], "free_energy_at_25_C_kJ_per_mol": {"ωB97M-V": -9.0, "PBE0-D3(BJ)": -8.6, "r²SCAN-D4": -8.6, "LC-ωPBE-D3(BJ)": -11.8, "ωB97M-V in C-PCM": -32.6}, "energy_without_thermal_terms_by_ωB97M-V_kJ_per_mol": -63.1, "centre": "Zn2", "centre's_charge": 1.48, "centre's_neighbours": [{"atoms": "Zn2–S5", "group": "SH₂, which leaves", "length_ang": 2.635, "bond_order": 0.12, "charge": -0.21, "hydrogen_bonds_accepted": 0}, {"atoms": "Zn2–O1", "group": "OH₂", "length_ang": 2.041, "bond_order": 0.13, "charge": -0.85, "hydrogen_bonds_accepted": 0, "angle_from_the_leaving_atom": 90}, {"atoms": "Zn2–O3", "group": "OH", "length_ang": 1.932, "bond_order": 0.22, "charge": -1.02, "hydrogen_bonds_accepted": 2, "angle_from_the_leaving_atom": 100}, {"atoms": "Zn2–Cl6", "group": "Cl", "length_ang": 2.251, "bond_order": 0.28, "charge": -0.8, "hydrogen_bonds_accepted": 0, "angle_from_the_leaving_atom": 99}, {"atoms": "Zn2–O7", "group": "OH₂", "length_ang": 2.731, "bond_order": 0, "charge": -0.82, "hydrogen_bonds_accepted": 1, "angle_from_the_leaving_atom": 158}]}, "the products' complex"], "barrier_at_25_C_kJ_per_mol": {"ωB97M-V": 76.3, "PBE0-D3(BJ)": 73.4, "r²SCAN-D4": 67.0, "LC-ωPBE-D3(BJ)": 68.7, "ωB97M-V in C-PCM": 73.7}}, "net_reaction": {"about": "That bond's reaction with the neutral reagent, between separate molecules in the continuum with no explicit water, each at 1 mol/L but for water, which is pure. Against eight measured equilibria, ωB97M-V's net reactions are 28 kJ/mol (109%) too favourable for the four in which HF replaces a borate's OH, and 6 (47%) off on average for the rest.", "smiles": "Cl + [OH][Zn](<-[OH2])(<-[OH2])[SH] >> S + [OH][Zn](<-[OH2])(<-[OH2])[Cl]", "free_energy_at_25_C_kJ_per_mol": {"ωB97M-V": -57.0, "PBE0-D3(BJ)": -54.1, "r²SCAN-D4": -55.3, "LC-ωPBE-D3(BJ)": -55.3, "CCSD(T)": -55.3, "ωB97M-V in C-PCM": -56.6}, "energy_without_thermal_terms_by_ωB97M-V_kJ_per_mol": -55.9}, "starts_in_the_search": 11078, "series": ["Zn(OH)(H₂O)₂ bound to a chalcogen, in which what changes is the group that leaves", "Zn(OH)(H₂O)₂–SH with each etchant"], "structures_ang": {"the separate cluster": ["O 1.222 1.195 1.432", "Zn 0.555 -0.050 0.150", "O -1.248 -0.610 1.148", "O -0.659 1.051 -1.223", "S 1.553 -1.743 -0.993", "H 2.184 1.270 1.370", "H -1.761 -1.293 0.685", "H -1.098 -0.965 2.040", "H -1.018 1.875 -0.853", "H -0.192 1.317 -2.032", "H 0.461 -2.047 -1.723"], "the reactants' complex": ["O 0.089 0.589 -1.508", "Zn 1.166 -1.011 -0.925", "O 2.141 -0.407 0.789", "O -0.310 -2.117 -0.019", "S 2.547 -2.046 -2.392", "Cl 0.493 1.368 2.679", "O -2.516 0.402 -0.900", "O -1.717 -0.514 1.579", "O 0.815 2.756 -0.117", "H -0.891 0.495 -1.345", "H 2.979 0.056 0.630", "H 1.624 0.169 1.416", "H 0.018 -2.902 0.447", "H -0.847 -1.597 0.644", "H 1.875 -1.632 -3.485", "H -2.389 0.076 0.021", "H -2.970 -0.318 -1.363", "H 0.357 1.424 -1.030", "H -1.075 0.107 2.005", "H -2.279 -0.855 2.292", "H 0.216 3.512 -0.225", "H 0.673 2.444 0.807"], "saddle 1": ["O 0.069 -1.458 -1.072", "Zn -0.823 -1.442 0.796", "O -1.079 0.531 1.370", "O 1.043 -1.431 1.810", "S -2.132 -3.148 1.501", "Cl -2.823 -0.287 -1.102", "O 1.551 1.171 1.223", "O -0.934 2.004 -2.166", "O 1.398 0.856 -1.448", "H -0.702 -1.293 -1.649", "H -1.644 0.910 0.669", "H -0.210 1.005 1.342", "H 1.678 -2.082 1.474", "H 1.463 -0.544 1.685", "H -1.227 -3.655 2.363", "H -1.148 2.805 -1.662", "H 2.097 1.885 1.584", "H 1.663 1.186 0.240", "H -1.581 1.327 -1.850", "H 0.601 1.364 -1.762", "H 0.657 -0.666 -1.220", "H 2.082 0.964 -2.126"], "intermediate 1": ["O -0.576 -1.631 0.508", "Zn 0.761 -0.778 1.809", "O -2.666 -0.044 -0.129", "O 2.317 -0.294 0.509", "S 0.052 1.233 2.688", "Cl 1.596 -2.488 3.062", "O 0.533 -1.803 -1.948", "O -0.869 2.043 -0.276", "O 1.175 0.857 -1.626", "H -1.381 -1.070 0.337", "H -3.289 0.123 0.595", "H -2.155 0.794 -0.226", "H 2.814 -1.069 0.202", "H 1.982 0.160 -0.313", "H -1.180 0.796 3.024", "H 0.745 -0.844 -2.019", "H -0.112 -1.977 -2.650", "H -0.176 -1.775 -0.393", "H -1.100 2.979 -0.384", "H -0.570 1.944 0.664", "H 0.435 1.384 -1.228", "H 1.664 1.460 -2.205"], "saddle 2": ["O 0.386 -2.096 0.184", "Zn 0.007 -0.687 1.664", "O -1.952 -0.431 1.151", "O 1.470 0.668 1.164", "S -0.855 2.078 2.623", "Cl 0.396 -1.739 3.617", "O 0.259 -0.865 -2.182", "O -2.327 -0.288 -1.481", "O 1.777 1.289 -1.487", "H 0.386 -1.711 -0.736", "H -2.060 0.467 1.553", "H -2.115 -0.335 0.166", "H 1.568 0.894 0.204", "H 1.030 1.447 1.595", "H -0.706 1.603 3.875", "H 0.514 -1.292 -3.014", "H 0.850 -0.081 -2.071", "H 1.241 -2.542 0.289", "H -1.424 -0.453 -1.844", "H -2.569 0.599 -1.789", "H 2.709 1.319 -1.760", "H 1.416 2.159 -1.723"], "the products' complex": ["O -0.489 -1.189 2.063", "Zn -0.035 0.779 1.831", "O 1.785 0.626 0.944", "O -1.182 1.453 0.331", "S 1.594 -0.395 -1.980", "Cl -0.068 1.935 3.735", "O -0.278 -2.301 -0.336", "O -2.447 -0.630 -0.760", "O 0.375 2.528 -1.582", "H -0.415 -1.690 1.199", "H 1.746 0.264 -0.002", "H 2.416 0.065 1.423", "H -1.676 0.710 -0.122", "H -0.635 1.898 -0.377", "H 2.920 -0.628 -2.021", "H -1.379 -1.367 2.409", "H -0.187 -3.254 -0.486", "H 0.448 -1.859 -0.856", "H -1.755 -1.329 -0.718", "H -2.661 -0.536 -1.701", "H 0.989 3.179 -1.208", "H 0.936 1.739 -1.788"], "saddle 3": ["O -0.695 -2.000 1.721", "Zn 1.625 0.958 0.628", "O 0.991 1.611 -1.242", "O 0.044 0.543 1.679", "S 2.691 -1.109 -0.037", "Cl 3.039 2.542 1.417", "O -1.094 0.057 -1.827", "O -2.254 0.907 0.421", "O 0.094 -2.190 -0.829", "H -0.314 -2.222 0.083", "H -0.370 -1.439 -1.283", "H 0.707 2.539 -1.251", "H -1.648 -2.014 1.895", "H 0.091 0.949 2.557", "H 3.087 -0.684 -1.256", "H -0.428 -1.032 1.777", "H -1.663 0.375 -1.070", "H -1.630 0.121 -2.632", "H -1.396 0.847 0.942", "H -2.473 1.850 0.391", "H 0.213 1.081 -1.573", "H 1.383 -1.690 -0.510"], "intermediate 2": ["O -0.386 -2.446 0.548", "Zn 1.064 0.914 0.997", "O 0.948 0.925 -1.024", "O -0.483 -0.040 1.649", "S 2.979 -0.697 1.345", "Cl 1.749 2.888 1.823", "O -1.371 2.102 -1.615", "O -2.652 0.912 0.454", "O 0.864 -1.648 -1.720", "H 0.336 -1.868 -2.502", "H -1.292 -2.768 0.428", "H 0.103 1.374 -1.316", "H -0.476 -1.559 1.010", "H -0.531 -0.042 2.616", "H 3.891 -0.054 0.580", "H 0.358 -2.014 -0.945", "H -1.767 1.793 -2.444", "H -1.921 1.697 -0.892", "H -1.860 0.566 0.966", "H -3.089 1.539 1.049", "H 0.897 -0.011 -1.373", "H 2.640 -1.565 0.365"], "saddle 4": ["O 0.889 -1.677 0.565", "Zn -0.554 -1.111 -0.763", "O -1.046 0.753 -0.631", "O 1.195 2.144 -0.438", "S 1.245 -0.969 -2.683", "Cl -1.831 -2.764 -1.601", "O -1.567 -1.525 1.739", "O -2.416 1.073 1.604", "O 2.649 0.267 0.840", "H 1.769 0.231 -2.349", "H 0.411 -0.439 -3.604", "H 2.180 1.010 0.371", "H 3.455 0.103 0.326", "H 0.358 -1.743 1.382", "H 0.312 1.668 -0.516", "H 1.018 2.938 0.087", "H -2.316 -2.126 1.618", "H -1.957 -0.620 1.824", "H -1.904 1.049 0.740", "H -1.924 1.678 2.179", "H -1.554 1.030 -1.408", "H 1.586 -0.968 0.718"]}, "run_times": ["search by a learned potential (OrbMol-v2) plus a model of solvation, 7 runs (11 to 22 atoms): 79 to 1,151 s each on 16 vCPUs (AMD EPYC, Intel Xeon).", "convergence of saddles, with the descents to their ends, by B3LYP-D4 in C-PCM water, in PySCF, 4 runs (22 atoms): 310 to 637 s each on 8 vCPUs (AMD EPYC, Intel Xeon).", "relaxation of the lowest candidates by B3LYP-D4 in C-PCM water, in PySCF, 5 runs (22 atoms): 185 to 727 s each on 8 vCPUs (AMD EPYC, Intel Xeon).", "vibrations by B3LYP-D4 in C-PCM water, in PySCF, 8 runs (22 atoms): 407 to 766 s each on 16 vCPUs (AMD EPYC, Intel Xeon).", "def2-TZVPD single points in PySCF, in four functionals in SMD water, and in ωB97M-V also in C-PCM and a vacuum, 14 runs (2 to 22 atoms): 9 to 1,048 s each on 4 vCPUs (AMD EPYC, Intel Xeon).", "relaxation of the lowest candidates by B3LYP-D4 in C-PCM water, in PySCF, 5 runs (2 to 11 atoms): 16 to 324 s each on 4 vCPUs (AMD EPYC).", "vibrations by B3LYP-D4 in C-PCM water, in PySCF, 5 runs (2 to 11 atoms): 7 to 233 s each on 4 vCPUs (AMD EPYC).", "search by a learned potential (OrbMol-v2) plus a model of solvation, 3 runs (2 to 10 atoms): 9 to 241 s each on 4 vCPUs (AMD EPYC)."]}